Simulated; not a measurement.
{"formula": "Cs2CuHgBr5", "space_group": "Cmc2_1", "property": "electric field gradients and quadrupole couplings", "method": {"name": "r²SCAN+rVV10", "program": "dft", "known_error": "These runs use's own PAW data, which differ from the ground state's."}, "notes": ["The gradients are for atoms at rest. Vzz is the tensor's principal value of largest size. A coupling is the size of eQVzz/h, for the isotope's tabulated quadrupole moment Q (Stone, IAEA, INDC(NDS)-0833, 2021). A site's number counts its element's sites in the structure's order.", "Spin–orbit coupling is left out, which can move the gradients at and beside Hg. In our tests it moved some heavy elements' by next to nothing, and Bi's in Bi₂Se₃ by over half.", "We haven't compared a gradient at Hg with measurement, so the known error doesn't cover it.", "The remaining notes are on the crystal's structure and ground state.", "r²SCAN binds monovalent Cu in halides too weakly against divalent Cu and the metal, by 0.3 to 0.5 eV for each Cu atom in our tests against measurement. So it makes the real CuCl, CuBr and CuI unstable, and halides with less Cu too stable.", "r²SCAN+rVV10 puts Cu's and Ag's filled d levels too high, so such a compound's gap is typically 1 to 2 eV too narrow, and can close."], "caution": "Some of these results are doubtful; see the notes after them.", "values": {"sites": {"Cs1": {"Vzz_1e21_V_per_m2": -7.36, "asymmetry": 0.02, "isotope": "133Cs", "quadrupole_coupling_size_MHz": 0.61, "highest_NQR_line_MHz": 0.131}, "Cs2": {"Vzz_1e21_V_per_m2": -2.71, "asymmetry": 0.2, "isotope": "133Cs", "quadrupole_coupling_size_MHz": 0.225, "highest_NQR_line_MHz": 0.048}, "Cu": {"Vzz_1e21_V_per_m2": -2.81, "asymmetry": 0.89, "isotope": "63Cu", "quadrupole_coupling_size_MHz": 14.9, "highest_NQR_line_MHz": 8.4}, "Hg": {"Vzz_1e21_V_per_m2": -19.9, "asymmetry": 0.43, "Vzz_axis": "along b (towards a neighbouring Br)", "isotope": "201Hg", "quadrupole_coupling_size_MHz": 186, "highest_NQR_line_MHz": 95.9}, "Br1": {"Vzz_1e21_V_per_m2": -18.0, "asymmetry": 0.74, "isotope": "79Br", "quadrupole_coupling_size_MHz": 134, "highest_NQR_line_MHz": 73.1}, "Br2": {"Vzz_1e21_V_per_m2": -16.1, "asymmetry": 0.75, "isotope": "79Br", "quadrupole_coupling_size_MHz": 120, "highest_NQR_line_MHz": 65.5}, "Br3": {"Vzz_1e21_V_per_m2": -4.59, "asymmetry": 0.44, "isotope": "79Br", "quadrupole_coupling_size_MHz": 34.2, "highest_NQR_line_MHz": 17.7}, "Br4": {"Vzz_1e21_V_per_m2": 31.0, "asymmetry": 0.12, "isotope": "79Br", "quadrupole_coupling_size_MHz": 231, "highest_NQR_line_MHz": 116}, "Br5": {"Vzz_1e21_V_per_m2": 17.6, "asymmetry": 0.19, "isotope": "79Br", "quadrupole_coupling_size_MHz": 131, "highest_NQR_line_MHz": 65.9}}}, "structure": {"cell": {"a": 4.422, "b": 20.779, "c": 13.846}, "sites": [["Cs", "4a", 0, 0.1132, 0], ["Cs", "4a", 0, 0.129, 0.3982], ["Cu", "4a", 0, 0.4176, 0.2718], ["Hg", "4a", 0, 0.2172, 0.6801], ["Br", "4a", 0, 0.086, 0.6805], ["Br", "4a", 0, 0.2819, 0.0462], ["Br", "4a", 0, 0.3038, 0.3268], ["Br", "4a", 0, 0.3435, 0.6987], ["Br", "4a", 0, 0.498, 0.3925]], "relaxed_in": "r²SCAN+rVV10", "starting_structure": "a calculated one from the Alexandria database"}, "ground_state": {"method": "r²SCAN+rVV10", "program": "dft", "energy_above_hull_meV_per_atom": 41, "magnetic_order": "none"}, "notes_on_the_results": {"notes": ["Where the asymmetry is near 1, Vzz's sign and axis say little.", "The remaining notes are on the crystal's structure and ground state.", "The crystal's relaxation moved far from the starting structure."]}, "run_times": {"this_property": ["r²SCAN+rVV10 single point with electric field gradients (18 atoms, 81 k-points): 29 s on 4 vCPUs (Intel Xeon)."]}}